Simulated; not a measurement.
{"fragment": "CH3CH2OH", "formula": "C2H6O", "covered_by": "acac*, 3 in the cell, or 1.9 a nm²", "abbreviations": {"acac": "acetylacetonate, C5H7O2"}, "face": "Rh(111)", "about": "Part of a network of reactions for the thermal atomic layer deposition of Rh on itself. The slab was cut from the crystal at rev-vdW-DF2's lattice (a = 3.811 Å), and is 6.6 Å thick, with its lowest 50% of atoms held. In rev-vdW-DF2's tests of this slab with Cl, CO and an adatom, a finer k-mesh than the energies' moved an energy of adsorption by up to 0.01 eV (0.6%), a wider cell (where the site was the same) by 0.04 eV (2.1%), and more held layers by 0.06 eV (3.0%), where the percentages are of those energies' mean size. The clean slab has no moment in rev-vdW-DF2, but r²SCAN+rVV10 has a magnetic state that is 3 meV an atom lower, which isn't used.", "method": "Plane-wave PAW DFT in our DFT code. rev-vdW-DF2 made the structures and vibrations, from starts that learned potentials proposed, and r²SCAN+rVV10, optB88-vdW and RPBE are single points on those structures. optB88-vdW is close kin to rev-vdW-DF2, so their agreement shows little. RPBE has no dispersion, so it binds large fragments too weakly, to the slab and to each other. A star marks what is adsorbed. Energies are electronic, with no zero-point energy unless they say so. PET-MAD ran with D3 dispersion. The slab is Rh100, with its lowest 50 atoms held, in a cell of 1.57 nm² by 25 Å, with a dipole correction. Its k-mesh is 2×2 shifted for structures and 3×3 for energies, which are extrapolated from a Gaussian smearing of 0.2 eV. Each energy had a search for lower electronic states. rev-vdW-DF2's also tested for a magnet, and the other methods have spin only where it found one. In a bond or a structure the slab's atoms are marked (s) and the layer's (l), and z is from the slab's highest atom under the layer alone. Atoms count as bonded within 1.22 times the sum of their covalent radii plus 0.1 Å, and hollows of different stacking aren't told apart. Wavenumbers are with the slab held still, so by the reduced mass the stretch of a bond to one of its atoms is too low, by up to about half where that atom is much the lighter. The layer is held still too, so the stretch of a heavy atom's bond to one of its light atoms can be several times too low. The layer's copies are spectators, and whatever the equation names is added to them. Every structure has that same count, which stay whole on the slab but are arranged anew, and its energy is taken against the layer alone, as its own search arranged it, which needn't be the lowest way. What is added can squeeze the spectators into the rest of a small cell, which can cost more than on a wide face at this coverage. Only a metal atom that is added, bare or in a complex, may bond to spectators, and not if one of its ligands is their like. Any other bond to one counts as another species, and so as another step. Whether such a layer would form, or last at a process's temperature, isn't tested here.", "the_layer_alone_in_rev-vdW-DF2": {"copies_by_their_bonds": {"C to 1 Rh (×3); O to 1 Rh; O to 2 Rh": 3}}, "known_errors": ["Against 9 binding energies of H, O and small molecules on Ru, Rh and Ir, derived from measurements, the mean absolute error was 0.33 eV (29% of the mean size) in rev-vdW-DF2, 0.49 (43%) in r²SCAN+rVV10, 0.33 (29%) in optB88-vdW and 0.29 (25%) in RPBE. In rev-vdW-DF2, all of them were too strong. RPBE's error is mostly that of NH₃ and two alkanes, which it binds too weakly or not at all. In rev-vdW-DF2, 7 differences between them of over 0.2 eV (0.61 on average) were 25% off, and 100% had the right sign. So rev-vdW-DF2 missed our pass mark (0.2 eV and 25%, with differences under 50% off and 85% right in sign). Trends between faces are barely tested. No measured case had a halogen, a precursor or a large ligand, or was on Mo or a compound.", "That check is of clean faces. Among spectators only two values were checked, water's binding among O on Ru and CO's barrier to burning among O on Rh (with 0.44 of a layer, against the measured 0.5), and the mean absolute error was 0.18 eV (20% of the mean size) in rev-vdW-DF2, 0.33 (37%) in r²SCAN+rVV10, 0.18 (21%) in optB88-vdW and 0.27 (30%) in RPBE. These are too few for a pass.", "A lower arrangement may exist. A fragment that is no step's reactant has seldom had such a start.", "Of 161 random states and tops on covered faces, a search twice as long from another seed found one lower by over 0.1 eV for 29 (18%), by 1.12 eV at most, and only a higher one for 25. It found one for 1 of the 2 that had none.", "In 14 random cases with no spin in the narrower cells, VASP's r²SCAN+rVV10 gave the saddles' heights over their two ends within 0.008 eV of this program's on average (1.0% of their mean size), and 0.04 eV at worst."], "search": "The learned potential PET-MAD relaxed 73 starts, and then 32 changes to the lowest. Another learned potential relaxed the lowest again. DFT relaxed 4 of the proposed structures.", "reaction": "CH3CH2OH(g) → CH3CH2OH*", "its_energy_eV": {"covered": {"rev-vdW-DF2": -0.91, "r²SCAN+rVV10": -1.12, "optB88-vdW": -1.01, "RPBE": 0.15, "range": "1.27 eV, 159% of their mean size (0.21 eV without RPBE)", "signs": "differ, but only by RPBE's"}, "clean": {"rev-vdW-DF2": -0.75, "r²SCAN+rVV10": -0.95, "optB88-vdW": -0.81, "RPBE": 0.05}}, "rise_from_the_clean_face_eV": {"rev-vdW-DF2": -0.16, "r²SCAN+rVV10": -0.17, "optB88-vdW": -0.2, "RPBE": 0.1, "range": "0.30 eV, 190% of their mean size (0.04 eV without RPBE)", "signs": "differ, but only by RPBE's"}, "in_rev-vdW-DF2": {"bonded": "O to 1 Rh", "bonded_on_the_clean_face": "O to 1 Rh", "bonds_to_the_slab_Å": {"O8–Rh(s)": [2.19]}, "own_bonds_Å": {"C1–H2": 1.1, "C1–H3": 1.1, "C1–H4": 1.1, "C1–C5": 1.51, "C5–H6": 1.11, "C5–H7": 1.1, "C5–O8": 1.45, "O8–H9": 1.0}, "bader_charge_e": 0.11, "bader_charges_e": {"C1": 0.03, "H2": 0.01, "H3": 0.01, "H4": 0.01, "C5": 0.46, "H6": 0.02, "H7": 0.03, "O8": -1.06, "H9": 0.61}, "work_function_eV": {"the_layer_alone": 4.37, "with_it": 4.17}, "wavenumbers_cm-1": "34 57 138 166 174 218 274 481 789 814 861 1005 1068 1113 1248 1325 1352 1381 1426 1434 1447 2855 2940 2989 3012 3018 3081", "to_the_nearest_spectators_Å": ["H9–O(l) 1.71", "H7–H(l) 2.44", "H6–H(l) 3.14"], "structure_Å": "C1 0.00 0.00 4.24; H2 0.91 0.38 4.74; H3 0.01 -1.10 4.27; H4 -0.88 0.34 4.80; C5 -0.09 0.50 2.81; H6 -0.99 0.10 2.31; H7 -0.11 1.59 2.75; O8 1.09 0.08 2.07; H9 1.23 -0.90 2.17; Rh(s) 1.11 0.31 -0.11; O(l) 1.98 -2.41 1.91; H(l) 1.57 3.36 2.63; H(l) -4.10 0.53 2.50"}, "notes": ["Some of the clean face's values are from a cell of another width."], "run_times": ["a search for a fragment's layers with the learned potential PET-MAD (226 atoms): 5,466 s on 16 vCPUs (AMD EPYC).", "anneals by molecular dynamics, and relaxations with a learned potential, and not DFT (142 atoms): 129 s on one shared H100.", "relaxations with a learned potential, and not DFT, 2 runs (142 to 151 atoms): 2 s each on one shared H100.", "rev-vdW-DF2 relaxation of a slab in our DFT code, 8 runs (142 to 151 atoms): 173 to 1,379 s each on 16 vCPUs (AMD EPYC, Intel Xeon).", "a run of our DFT code that needed more memory (142 atoms): 953 s on 16 vCPUs (AMD EPYC).", "rev-vdW-DF2 single point on a slab in our DFT code, with a search for lower electronic states (142 atoms): 484 s on 32 vCPUs (AMD EPYC).", "a search for a fragment's poses with the learned potential PET-MAD (109 atoms): 846 s on 16 vCPUs (AMD EPYC).", "a search for a fragment's poses among spectators with the learned potential PET-MAD (151 atoms): 757 s on 16 vCPUs (Intel Xeon).", "rev-vdW-DF2 single point on a slab in our DFT code, with a search for lower electronic states, 3 runs (142 to 151 atoms): 87 to 1,488 s each on 16 vCPUs (AMD EPYC, Intel Xeon).", "r²SCAN+rVV10 single point on a slab in our DFT code, with a search for lower electronic states, 2 runs (142 to 151 atoms): 380 to 516 s each on 16 vCPUs (AMD EPYC).", "optB88-vdW single point on a slab in our DFT code, with a search for lower electronic states, 2 runs (142 to 151 atoms): 153 to 197 s each on 16 vCPUs (AMD EPYC).", "RPBE single point on a slab in our DFT code, with a search for lower electronic states, 2 runs (142 to 151 atoms): 114 to 143 s each on 16 vCPUs (AMD EPYC).", "rev-vdW-DF2 force constants of an adsorbate by finite differences in our DFT code, 2 runs (151 atoms): 1,458 to 1,713 s each on 16 vCPUs (Intel Xeon)."]}